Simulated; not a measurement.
{"formula": "Ti6NbSb", "space_group": "Amm2", "property": "Mössbauer parameters", "of": {"nucleus": "121Sb"}, "method": {"name": "r²SCAN", "program": "dft", "known_error": "In our tests its isomer shifts missed 16 measured ones by 0.5 mm/s on average, and its quadrupole couplings missed 83 measured ones of various elements, three of them Sb's, by 10% in the median."}, "notes": ["The parameters are for atoms at rest. Velocities are for the γ ray of 37.13 keV. The coupling is eQVzz, for the ground level's tabulated quadrupole moment Q of −543 mb (Stone, IAEA, INDC(NDS)-0833, 2021).", "The hyperfine field rests on the calculated magnetic order, leaves out its orbital and dipolar parts, and isn't given as a value. At Sb in Pd₂MnSb it was 15% too large (Phys. Rev. C 13, OSTI 7362589).", "The isomer shift is against InSb, from the density at the nucleus by a straight line that is fitted to the measured shifts of 16 sites. In our tests that line put InSb itself at +0.47 mm/s, and not at zero. How well it ranks similar crystals hasn't been tested.", "Spin–orbit coupling is left out, which can move the gradients at and beside Sb. In our tests it moved some heavy elements' by next to nothing, and Bi's in Bi₂Se₃ by over half.", "The gradients are those of the magnetic state, whose order, uneven filling of the orbitals or slight distortion can give a site a gradient or an asymmetry that the structure's symmetry forbids.", "The remaining notes are on the crystal's structure and ground state.", "r²SCAN can give a metal moments that are too large, or that the real one lacks, and can choose the wrong order."], "caution": "The crystal's structure or ground state is in some doubt; see the notes after the results.", "structure": {"cell": {"a": 4.508, "b": 6.71, "c": 9.391}, "sites": [["Ti", "2a", 0, 0, 0], ["Ti", "2b", 0.5, 0, 0.2249], ["Ti", "4d", 0, 0.2275, 0.245], ["Ti", "4e", 0.5, 0.241, 0.483], ["Nb", "2a", 0, 0, 0.4921], ["Sb", "2b", 0.5, 0, 0.7365]], "relaxed_in": "r²SCAN", "starting_structure": "a calculated one from the Alexandria database"}, "values": {"sites": {"Sb": {"isomer_shift_mm_per_s": 2.61, "quadrupole_coupling_mm_per_s": -1.58, "Vzz_1e21_V_per_m2": 3.6, "asymmetry": 0.58, "Vzz_axis": "at 60° to its shortest bond (to Ti)", "contact_hyperfine_field_T": null}}}, "ground_state": {"method": "r²SCAN", "program": "dft", "energy_above_hull_meV_per_atom": 43, "magnetic_order": "antiferromagnetic"}, "notes_on_the_results": {"notes": ["At Sb the calculation gives a contact hyperfine field of size 6.2 T.", "By Löwdin's projections, Sb's valence shell holds 1.51 s and 3.89 p electrons, of which the p orbital along the axis of Vzz holds 1.27 electrons, and the two across it 1.31 each on average. These counts move charge from anions to cations, so they compare only between sites with like neighbours, and to about 0.03 electron. In our tests an imbalance of under 0.2 electron followed the gradient poorly. In a few test crystals an s electron was worth about −19 mm/s of shift, and a p electron +1.", "The remaining notes are on the crystal's structure and ground state.", "In its magnetic order, a distortion strains the crystal by up to 0.2% and shifts atoms by up to 0.02 Å, which is averaged out in the structure that is given."]}, "run_times": {"this_property": ["r²SCAN single point with electric field gradients, 2 runs (16 atoms, spin-polarised): 3.9 min (324 k-points) and 7.2 min (616 k-points) on 16 vCPUs (AMD EPYC).", "r²SCAN single point (16 atoms, 336 k-points, spin-polarised): 5.5 min on 16 vCPUs (AMD EPYC).", "Together these used 4.4 vCPU-hours."]}}